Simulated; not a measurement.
{"material": "amorphous SiO₂/largely crystalline HfO₂ with an oxide layer of 75% W and 25% Y", "family": "dipole layers between amorphous silica and largely crystalline hafnia", "design": {"dopant": "Y", "codopant": "W", "share": 75}, "added_cations_1e14_per_cm2": {"W": 5.44, "Y": 1.81}, "method": "Learned potentials made this structure. NEP89 quenched the two films, and PET-MAD relaxed them, and then, with every mass set to 25 u, melted the middle of the stack at 5000 K, held it at 3200 K for 4.5 ps, cooled it to 1400 K in 9 ps and then to 100 K, and relaxed it. r²SCAN at 500 eV (PAW, Γ point, dipole correction) then relaxed it for up to 12 steps, towards 0.12 eV/Å. Atoms tagged 0 stayed where the potentials put them, and those tagged 2 moved as one body. The undoped stacks' and crystalline oxides' values were calculated beforehand in the DFT code, with the same PAW files. A threshold shift is the vacuum step of a blank, which is the same stack with a layer of HfO₂, less this stack's.", "check_against_measurements": "This method missed its check: for six elements, differences between mean shifts were 0.32 V off, where 0.25 was allowed and predicting no change gives 0.44. That supports a large change's direction, and not its size. The other quantities are unchecked. No measured shift was compared for W. Measured with Y alone, in other stacks: −0.14 V for 0.1 nm of its oxide, and −0.22 V for 0.7 nm (Zheng et al., IEEE Transactions on Electron Devices, 2022).", "limits": "There is no silicon channel, gate metal or fixed charge, and the layer was put at the interface by hand. The potentials have no explicit long-range electrostatics. PET-MAD's energies favour large dipoles more than r²SCAN's do, so it probably exaggerates differences between layers. The slab's free faces can set its gap. The melt's height is fixed by an assumed volume for each oxide, which the added thickness mostly repeats.", "note": "This is one small glass. Its step scatters from glass to glass by 0.6 to 1.2 V, depending on the layer, so only the mean of many is a prediction. A state's shares are as the DFT code divides it among the atoms, and another division would give other shares.", "zero_of_the_shifts": "The blank only adds HfO₂ to HfO₂, which should shift nothing, yet its vacuum step lies 0.26 ± 0.05 V from that of the stack with no layer, for an unknown cause. So the zero of these shifts is unsure by about that much, and those from the blank were mostly more negative than the measured ones. This layer's mean shift is negative from the blank and positive from the stack with no layer, so the calculation doesn't show which way it moves a threshold.", "threshold_shift_of_all_cells_V": {"mean": -0.235, "standard_error": 0.076, "cells": 127, "mean_from_the_stack_with_no_layer": 0.027}, "r2SCAN": {"vacuum_step_hafnia_less_silica_eV": -0.939, "slab_gap_eV": 3.1, "highest_filled_state_shares": {"O": 0.95, "Si": 0.0, "Hf": 0.05, "W": 0.0, "Y": 0.0}, "lowest_empty_state_shares": {"O": 0.41, "Si": 0.0, "Hf": 0.02, "W": 0.57, "Y": 0.01}, "threshold_shift_V": -0.852, "largest_force_left_eV_per_angstrom": 0.068, "dopants": {"W": {"effective_coordination_number": 4.28, "oxygen_bond_angstrom": 1.812, "share_of_its_oxygens_on_Si": 0.0, "share_of_its_oxygens_on_Hf": 0.39}, "Y": {"effective_coordination_number": 5.34, "oxygen_bond_angstrom": 2.259, "share_of_its_oxygens_on_Si": 0.0, "share_of_its_oxygens_on_Hf": 0.45}}, "Si_O_Si_bridges": 48, "oxygens_on_one_Si": 0, "O_O_bonds": 0}, "structure_from_the_learned_potentials": {"cell_angstrom": [10.5, 10.5, 30.0], "elements": "O O Si O Si O Si O O O O Si O Si O O Si O O O O O O Si O O O O Si O O O Si Si Si O O Si O O Si O Si O O Si Si O O Si O Si Si O Si Si O O O O O O O O O O O Si O O Si Si Hf O O Hf O Hf Hf O O O O O O Hf O Hf O O O O O Hf Hf O Hf Hf O O Hf Hf O O Hf Hf Hf O O Hf O Hf O O O O O O Hf Hf O O O Hf O Hf O O O O O O O O O O O O Hf O O O Hf Hf W O W O O W O O Y O O O O O O O W W O O O O W O O Y O O O", "tags": "11100011000100101010111111001111011110100100110001010000101110011011010122222211221222221121222212211121121121211122221212121121112111112112112111111111111111111111111111111", "positions_angstrom": [[7.062, 2.695, 10.221], [3.487, 5.544, 9.756], [0.59, 6.221, 10.713], [10.055, 2.446, 8.804], [4.059, 4.326, 5.854], [10.076, 6.903, 7.646], [3.412, 6.169, 11.242], [7.982, 1.365, 12.234], [9.13, 8.247, 5.767], [6.52, 6.773, 7.609], [8.006, 0.011, 5.699], [4.383, 8.842, 10.412], [5.602, 4.932, 5.788], [1.937, 6.441, 5.546], [1.158, 7.291, 9.604], [5.473, 0.71, 6.437], [6.335, 5.407, 11.745], [7.048, 4.171, 7.841], [7.289, 6.699, 12.094], [9.766, 10.467, 7.552], [8.934, 0.374, 9.997], [5.596, 8.04, 9.746], [3.586, 9.539, 9.179], [3.032, 0.571, 9.176], [4.847, 3.442, 9.152], [9.833, 6.918, 11.465], [3.003, 5.303, 5.008], [2.064, 6.485, 7.172], [8.936, 0.176, 11.604], [6.121, 9.237, 19.265], [2.072, 3.396, 9.148], [4.73, 5.623, 12.08], [3.913, 1.186, 6.281], [8.38, 7.645, 11.26], [6.393, 3.841, 9.284], [4.827, 9.922, 11.532], [1.86, 5.879, 11.716], [9.46, 9.825, 6.062], [6.5, 5.216, 10.148], [7.665, 1.368, 7.894], [1.809, 9.397, 5.804], [8.076, 7.735, 9.654], [6.841, 5.403, 6.786], [6.835, 9.361, 7.813], [8.396, 9.152, 11.887], [0.57, 3.309, 9.765], [6.793, 7.977, 8.668], [0.389, 10.054, 5.278], [3.007, 0.001, 5.571], [4.213, 0.923, 11.738], [3.948, 2.685, 5.562], [3.451, 4.195, 8.878], [1.074, 7.456, 8.007], [0.328, 6.162, 5.241], [9.141, 1.09, 8.568], [9.542, 6.713, 6.119], [2.642, 0.98, 12.295], [3.537, 4.511, 7.335], [3.972, 1.389, 10.194], [5.372, 1.933, 12.268], [0.063, 4.836, 10.019], [3.166, 1.264, 7.726], [1.465, 8.93, 7.366], [0.716, 2.596, 11.22], [3.496, 7.771, 11.216], [2.218, 7.992, 5.042], [0.003, 0.268, 12.086], [6.851, 2.468, 11.831], [8.254, 5.712, 6.006], [1.557, 0.53, 9.888], [6.946, 0.243, 6.943], [1.254, 1.068, 11.422], [9.765, 8.805, 24.554], [2.761, 2.307, 22.986], [8.01, 4.711, 24.981], [8.014, 0.897, 23.466], [9.759, 2.31, 22.983], [4.512, 0.897, 23.469], [4.54, 5.156, 19.562], [7.93, 1.166, 21.242], [2.762, 7.555, 22.969], [1.013, 9.949, 24.986], [7.99, 6.456, 21.311], [8.016, 9.954, 24.987], [9.763, 5.028, 23.166], [6.264, 8.806, 24.558], [6.262, 10.282, 23.177], [1.015, 6.143, 23.449], [8.445, 9.638, 17.608], [4.801, 7.986, 15.965], [4.51, 9.953, 24.992], [4.113, 0.897, 16.745], [9.768, 7.556, 22.966], [2.764, 3.561, 24.567], [6.262, 3.564, 24.562], [8.011, 2.268, 24.938], [2.735, 2.58, 20.882], [9.761, 3.562, 24.565], [9.764, 10.282, 23.171], [8.245, 8.924, 20.557], [4.511, 10.35, 19.83], [9.81, 7.678, 20.856], [4.514, 2.266, 24.942], [2.201, 3.77, 15.744], [7.945, 5.11, 19.586], [1.013, 0.896, 23.465], [9.708, 2.374, 20.849], [0.981, 8.902, 21.06], [1.013, 7.507, 24.925], [1.022, 5.122, 19.593], [1.013, 4.705, 24.983], [7.791, 0.069, 19.312], [6.217, 3.942, 19.302], [3.128, 5.944, 14.828], [6.263, 5.029, 23.161], [8.016, 7.513, 24.92], [6.258, 2.308, 22.982], [2.765, 5.026, 23.169], [2.797, 7.746, 20.848], [8.014, 6.146, 23.447], [8.029, 3.688, 21.073], [4.514, 4.71, 24.983], [1.05, 6.374, 21.313], [2.763, 8.804, 24.557], [2.729, 3.761, 19.053], [6.333, 7.824, 20.785], [1.009, 2.262, 24.939], [1.896, 7.116, 16.69], [6.294, 9.918, 15.93], [9.623, 3.629, 19.148], [6.265, 7.559, 22.968], [2.923, 9.136, 19.307], [6.281, 6.43, 19.34], [1.071, 1.158, 21.325], [4.542, 6.413, 21.243], [9.751, 6.223, 19.472], [4.516, 7.512, 24.92], [10.291, 8.796, 15.88], [6.231, 2.6, 20.862], [2.763, 10.28, 23.173], [0.95, 3.654, 20.979], [4.452, 1.188, 21.38], [4.513, 6.145, 23.448], [1.138, 10.347, 19.637], [4.613, 6.231, 15.796], [6.06, 1.21, 19.407], [9.078, 3.043, 17.252], [0.716, 5.03, 17.495], [2.668, 9.35, 15.759], [4.392, 10.006, 15.648], [4.555, 8.922, 21.242], [4.396, 0.11, 14.056], [2.374, 2.209, 17.363], [7.999, 1.772, 17.789], [2.794, 1.184, 19.386], [4.429, 3.727, 21.052], [0.035, 5.579, 14.888], [8.733, 3.321, 15.506], [8.244, 4.863, 17.445], [6.923, 4.023, 12.462], [1.15, 8.835, 16.938], [8.062, 9.369, 15.857], [8.681, 10.484, 14.715], [2.726, 6.295, 19.416], [0.208, 2.355, 17.105], [6.02, 5.538, 14.981], [1.452, 5.392, 15.913], [7.959, 7.645, 15.33], [0.377, 8.564, 18.576], [8.228, 5.46, 15.324], [1.377, 0.109, 17.509], [9.804, 0.766, 19.538], [4.453, 5.426, 17.358]]}, "structure_after_r2SCAN": {"cell_angstrom": [10.5, 10.5, 30.0], "elements": "O O Si O Si O Si O O O O Si O Si O O Si O O O O O O Si O O O O Si O O O Si Si Si O O Si O O Si O Si O O Si Si O O Si O Si Si O Si Si O O O O O O O O O O O Si O O Si Si Hf O O Hf O Hf Hf O O O O O O Hf O Hf O O O O O Hf Hf O Hf Hf O O Hf Hf O O Hf Hf Hf O O Hf O Hf O O O O O O Hf Hf O O O Hf O Hf O O O O O O O O O O O O Hf O O O Hf Hf W O W O O W O O Y O O O O O O O W W O O O O W O O Y O O O", "tags": "11100011000100101010111111001111011110100100110001010000101110011011010122222211221222221121222212211121121121211122221212121121112111112112112111111111111111111111111111111", "positions_angstrom": [[7.065, 2.703, 10.206], [3.49, 5.579, 9.721], [0.588, 6.222, 10.698], [10.055, 2.446, 8.804], [4.059, 4.326, 5.854], [10.076, 6.903, 7.646], [3.408, 6.172, 11.219], [7.987, 1.375, 12.213], [9.13, 8.247, 5.767], [6.52, 6.773, 7.609], [8.006, 0.011, 5.699], [4.389, 8.855, 10.432], [5.602, 4.932, 5.788], [1.937, 6.441, 5.546], [1.159, 7.301, 9.602], [5.473, 0.71, 6.437], [6.336, 5.413, 11.714], [7.048, 4.171, 7.841], [7.299, 6.692, 12.072], [9.766, 10.467, 7.552], [8.936, 0.379, 9.997], [5.613, 8.065, 9.767], [3.591, 9.545, 9.198], [3.041, 0.578, 9.182], [4.838, 3.447, 9.164], [9.836, 6.918, 11.456], [3.003, 5.303, 5.008], [2.064, 6.485, 7.172], [8.94, 0.174, 11.607], [5.988, 9.155, 18.803], [2.072, 3.409, 9.156], [4.736, 5.611, 12.033], [3.913, 1.186, 6.281], [8.39, 7.643, 11.235], [6.386, 3.844, 9.276], [4.804, 9.935, 11.573], [1.861, 5.864, 11.684], [9.46, 9.825, 6.062], [6.505, 5.223, 10.124], [7.665, 1.368, 7.894], [1.809, 9.397, 5.804], [8.086, 7.719, 9.632], [6.841, 5.403, 6.786], [6.835, 9.361, 7.813], [8.389, 9.148, 11.851], [0.563, 3.321, 9.758], [6.793, 7.977, 8.668], [0.389, 10.054, 5.278], [3.007, 0.001, 5.571], [4.209, 0.95, 11.759], [3.948, 2.685, 5.562], [3.448, 4.208, 8.879], [1.074, 7.456, 8.007], [0.328, 6.162, 5.241], [9.141, 1.09, 8.568], [9.542, 6.713, 6.119], [2.632, 1.032, 12.282], [3.537, 4.511, 7.335], [3.991, 1.385, 10.198], [5.378, 1.977, 12.247], [0.052, 4.849, 9.992], [3.166, 1.264, 7.726], [1.465, 8.93, 7.366], [0.696, 2.613, 11.213], [3.507, 7.773, 11.228], [2.218, 7.992, 5.042], [0.009, 0.268, 12.07], [6.866, 2.477, 11.813], [8.254, 5.712, 6.006], [1.564, 0.558, 9.882], [6.946, 0.243, 6.943], [1.244, 1.09, 11.412], [9.597, 8.729, 24.127], [2.593, 2.232, 22.558], [7.842, 4.636, 24.553], [7.845, 0.822, 23.038], [9.591, 2.234, 22.555], [4.344, 0.822, 23.041], [4.378, 5.072, 19.164], [7.779, 1.085, 20.821], [2.593, 7.48, 22.542], [0.845, 9.874, 24.559], [7.823, 6.375, 20.876], [7.848, 9.878, 24.559], [9.595, 4.953, 22.739], [6.095, 8.731, 24.131], [6.093, 10.207, 22.749], [0.846, 6.068, 23.021], [8.432, 9.478, 17.275], [4.801, 7.875, 15.581], [4.341, 9.878, 24.564], [4.153, 0.498, 16.895], [9.6, 7.48, 22.539], [2.595, 3.485, 24.14], [6.094, 3.489, 24.135], [7.842, 2.192, 24.51], [2.575, 2.502, 20.474], [9.593, 3.486, 24.137], [9.596, 10.207, 22.743], [8.084, 8.846, 20.152], [4.356, 10.29, 19.298], [9.647, 7.585, 20.436], [4.346, 2.19, 24.515], [2.136, 3.67, 15.401], [7.779, 5.021, 19.15], [0.845, 0.821, 23.037], [9.552, 2.302, 20.437], [0.817, 8.831, 20.655], [0.844, 7.432, 24.497], [0.853, 5.032, 19.166], [0.845, 4.63, 24.555], [7.651, -0.02, 18.902], [6.047, 3.857, 18.885], [3.076, 5.816, 14.403], [6.095, 4.954, 22.733], [7.847, 7.438, 24.492], [6.09, 2.233, 22.554], [2.596, 4.95, 22.741], [2.637, 7.676, 20.415], [7.845, 6.071, 23.019], [7.871, 3.61, 20.644], [4.346, 4.634, 24.555], [0.874, 6.296, 20.878], [2.594, 8.729, 24.129], [2.575, 3.66, 18.63], [6.167, 7.753, 20.346], [0.84, 2.187, 24.512], [1.905, 6.987, 16.286], [6.332, 9.791, 15.606], [9.472, 3.556, 18.739], [6.097, 7.483, 22.54], [2.738, 9.036, 18.843], [6.114, 6.353, 18.91], [0.9, 1.085, 20.914], [4.384, 6.344, 20.823], [9.582, 6.131, 19.05], [4.348, 7.437, 24.492], [10.28, 8.639, 15.505], [6.07, 2.516, 20.443], [2.594, 10.205, 22.746], [0.79, 3.58, 20.564], [4.293, 1.098, 20.918], [4.345, 6.069, 23.02], [0.96, 10.272, 19.247], [4.517, 6.122, 15.426], [5.948, 1.139, 18.988], [8.999, 2.944, 16.849], [0.54, 4.987, 17.055], [2.688, 9.262, 15.504], [4.42, 9.884, 15.502], [4.388, 8.854, 20.738], [4.347, 0.328, 14.075], [2.301, 2.06, 16.972], [7.902, 1.661, 17.333], [2.585, 1.098, 19.0], [4.265, 3.652, 20.646], [-0.003, 5.461, 14.428], [8.744, 3.205, 15.087], [8.111, 4.73, 17.002], [6.971, 4.044, 12.439], [1.11, 8.693, 16.61], [8.102, 9.223, 15.518], [8.717, 10.386, 14.416], [2.564, 6.203, 19.01], [0.156, 2.285, 16.815], [5.939, 5.409, 14.661], [1.374, 5.288, 15.507], [7.967, 7.512, 14.962], [0.264, 8.397, 18.187], [8.171, 5.311, 14.845], [1.242, -0.012, 17.102], [9.652, 0.685, 19.134], [4.299, 5.314, 16.974]]}, "run_times": ["melt and quench of 2 cells with the learned potential PET-MAD, 64 runs (173 atoms): 2,105 to 6,368 s each on 4 vCPUs (AMD EPYC, Intel Xeon).", "r²SCAN relaxation, 128 runs (173 atoms): 142 to 796 s each on 16 vCPUs (AMD EPYC, Intel Xeon).", "HSE06 single point, 4 runs (173 atoms): 520 to 941 s each on 16 vCPUs (AMD EPYC, Intel Xeon)."]}